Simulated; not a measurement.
{"material": "Sn(100) on Nb₂O₅(111) (B-type pentoxide structure)", "family": "metal films on oxides and halides", "design": {"metal": "Sn(100)", "substrate": "Nb2O5(111)"}, "interface": "Sn(100) on Nb₂O₅(111) (B-type pentoxide structure)", "metal_structure": "β-tin", "model": "A clean film on a clean face, at 0 K. It is strained to a common cell with at least six of its atoms to a layer, and never to a smaller one or a multiple of that, even where the two lattices match, so it usually meets the face at many different sites. The work of adhesion is the work to part them, or twice the metal's surface energy if that is less. The contact angle follows from it by the Young–Dupré equation.", "method": "r²SCAN+rVV10 with PAW at 450 eV, in the DFT code. The learned potential PET-MAD searched for the face's reconstruction and the film's placing, and DFT relaxed the lowest that it found, with the ceramic's lower half held and the film's outer layers rigid. There is no dipole correction. Each material's crystal and surface energy, and an insulator's band edges, were calculated once beforehand, and aren't among this design's timed runs.", "check_against_measurements": {"summary": "The work of adhesion was compared with published wetting, mostly read at second hand (Harding 1970, Ogino 1973, Li 1992, Gladkikh 2015, and others). Nearly all is of liquid drops, whose works were divided by 0.78, the median ratio of the liquids' measured tensions to the calculated surface energies. On 46 pairs, changes were 0.73 J/m² off, against 0.84 for predicting none, but changes of substrate alone were no better than predicting none, and Fe, Co and Ni on silica came out about 1 J/m² too low. So the least change is supported only for a change of metal. A single contact angle, fitted to all pairs, does better, at 0.60. Pairs that reacted in the laboratory were left out, though some are allowed here, such as Ti on MgO. The angle was not scored, and the height and the barrier are unchecked. Three pairs that were found later, on Y₂O₃ and BaTiO₃, were missed by 0.4 to 0.6 J/m², and leave those figures nearly as they are. Only 16 of the listed crystals were compared, so the rest are unchecked, as are films of Sb, Bi and compounds.", "properties": {"work of adhesion": {"bar": "missed, with an error in a change of 0.73 J/m² where at most 0.45 was allowed, and 73% of signs right where 80% were needed", "least_change_taken_as_resolved": "0.8 J/m²"}}, "failed": {"a work of adhesion's change between two substrates": "an error in a change of 0.68 J/m², against a bar of 0.45 and 0.60 for predicting no change"}}, "known_limit": "The work to part is the strained film's, while the metal's surface energy is the unstrained one. The contact angle, the cap on the work of adhesion and any interface energy therefore mix the two, and may be biased where the strain changes the film's area by over 5%, as it does in this cell. The size of that bias wasn't calculated.", "warnings": ["A barrier below about 1 eV may be no barrier at all, since r²SCAN's Fermi level stops near its own conduction edge, which lies up to 0.8 eV below HSE06's.", "There is no Hubbard U, and no spin unless the metal is a magnet, so electrons that pass to the oxide's cations are poorly described."], "work_of_adhesion_J_per_m2": 0.51, "work_to_part_J_per_m2": 0.51, "work_to_part_before_sides_relax_J_per_m2": 0.76, "work_to_part_by_PET_MAD_J_per_m2": 0.28, "contact_angle_degrees": 98, "metal_surface_energy_J_per_m2": 0.59, "ceramic_surface_energy_mean_of_both_faces_J_per_m2": 0.99, "first_layer_above_highest_ceramic_atom_angstrom": 2.29, "first_layer_to_nearest_ceramic_atom": {"Sn–O": {"least_angstrom": 2.17, "mean_angstrom": 3.0}, "Sn–Nb": {"least_angstrom": 3.09, "mean_angstrom": 3.69}}, "in_the_top_angstrom_of_a_cell_of_the_bare_face": "5 O and 2 Nb", "area_angstrom2": 100.8, "film_principal_strains": [0.0612, 0.026], "angle_as_laid_between_film_shortest_in_plane_bond_and_face_shortest_repeat_degrees": 13.6, "k_mesh": [4, 2, 1], "electron_barrier_with_HSE06_edges_eV": 0.62, "ceramic_HSE06_gap_on_its_mesh_eV": 4.18, "barrier_range_over_the_middle_atoms_eV": 0.3, "barrier_definition": "The bulk's HSE06 conduction edge, lined up on the electrostatic potential at the slab's middle atoms, less the slab's r²SCAN+rVV10 Fermi level. The range is the span of those atoms' line-ups. That span is between single sites of a thin, relaxed slab, and isn't the mean's error. In 173 test designs the innermost atoms alone moved the mean by at most about 0.25 eV.", "bulk_HSE06_and_r2SCAN_edges_seconds_on_16_CPUs": 34, "crystals": ["Nb₂O₅ is indexed in C2/c, with a = 12.775 Å, b = 4.868 Å, c = 5.549 Å, β = 105.1°, as DFT relaxed it. It started from the Crystallography Open Database's entry 1528678, which PET-MAD relaxed first."], "structure_relaxed_by_PET_MAD": {"cell_angstrom": [[6.835, 0.0, 0.0], [-0.772, 14.743, 0.0], [0.0, 0.0, 31.44]], "elements": ["O", "O", "O", "O", "O", "O", "O", "O", "Nb", "Nb", "Nb", "Nb", "O", "O", "O", "O", "Nb", "Nb", "Nb", "Nb", "O", "O", "O", "O", "O", "O", "O", "O", "O", "O", "O", "O", "O", "O", "O", "O", "Nb", "Nb", "Nb", "Nb", "O", "O", "O", "O", "Nb", "Nb", "Nb", "Nb", "O", "O", "O", "O", "O", "O", "O", "O", "O", "O", "O", "O", "O", "O", "O", "O", "Nb", "Nb", "Nb", "Nb", "O", "O", "O", "O", "Nb", "Nb", "Nb", "Nb", "O", "O", "O", "O", "O", "O", "O", "O", "Sn", "Sn", "Sn", "Sn", "Sn", "Sn", "Sn", "Sn", "Sn", "Sn", "Sn", "Sn", "Sn", "Sn", "Sn", "Sn", "Sn", "Sn", "Sn", "Sn", "Sn", "Sn", "Sn", "Sn", "Sn", "Sn", "Sn", "Sn", "Sn", "Sn", "Sn", "Sn", "Sn", "Sn", "Sn", "Sn", "Sn", "Sn", "Sn", "Sn"], "positions_angstrom": [[2.577, 1.034, 5.5], [2.191, 8.405, 5.5], [-0.389, 14.46, 5.932], [-0.003, 7.089, 5.932], [0.567, 2.934, 6.226], [0.181, 10.305, 6.226], [4.447, 2.813, 6.386], [4.061, 10.184, 6.386], [2.459, 2.632, 6.434], [2.073, 10.003, 6.434], [2.106, 6.618, 6.453], [1.72, 13.99, 6.453], [2.406, 4.895, 5.97], [2.02, 12.266, 5.97], [5.759, 5.018, 7.196], [5.373, 12.39, 7.196], [5.933, 3.211, 7.415], [5.547, 10.582, 7.415], [5.808, 6.946, 7.417], [5.422, 14.318, 7.417], [3.912, 7.046, 7.075], [3.526, 14.417, 7.075], [1.11, 6.429, 7.998], [0.724, 13.801, 7.998], [2.33, 2.026, 8.12], [1.944, 9.398, 8.12], [6.578, 1.318, 8.31], [6.192, 8.69, 8.31], [0.539, 3.811, 9.027], [0.153, 11.182, 9.027], [4.784, 3.158, 9.089], [4.398, 10.53, 9.089], [5.743, 6.174, 9.51], [5.357, 13.545, 9.51], [2.858, 5.498, 9.834], [2.472, 12.87, 9.834], [0.945, 5.501, 9.843], [0.559, 12.872, 9.843], [1.108, 1.869, 9.9], [0.722, 9.241, 9.9], [1.449, 0.139, 10.266], [1.063, 7.511, 10.266], [4.326, 0.739, 10.394], [3.94, 8.11, 10.394], [4.302, 6.368, 10.739], [3.916, 13.74, 10.738], [4.459, 2.754, 10.781], [4.073, 10.124, 10.782], [2.537, 2.733, 10.837], [2.152, 10.102, 10.835], [6.455, 2.117, 11.141], [6.07, 9.488, 11.146], [0.56, 5.073, 11.593], [0.172, 12.445, 11.594], [4.836, 4.432, 11.678], [4.447, 11.803, 11.68], [5.603, 6.954, 12.343], [5.214, 14.324, 12.338], [3.002, 6.212, 12.475], [2.615, 13.592, 12.478], [4.392, 1.83, 12.868], [4.0, 9.199, 12.892], [1.49, 1.304, 13.083], [1.112, 8.691, 13.115], [6.386, 1.276, 13.19], [6.002, 8.649, 13.193], [6.269, 5.012, 13.25], [5.882, 12.387, 13.25], [6.463, 3.231, 13.645], [6.07, 10.608, 13.651], [2.736, 3.647, 14.451], [2.351, 11.04, 14.44], [2.953, 1.846, 14.029], [2.571, 9.223, 14.069], [2.876, 5.733, 14.167], [2.488, 13.115, 14.17], [0.876, 5.657, 14.278], [0.486, 13.043, 14.275], [4.757, 5.391, 14.42], [4.37, 12.783, 14.422], [6.239, 0.776, 14.927], [5.865, 8.143, 14.927], [2.474, 14.945, 14.983], [2.871, 7.543, 14.988], [5.97, 7.933, 17.017], [7.475, 5.068, 17.434], [4.568, 10.691, 17.494], [9.938, 13.614, 17.694], [8.175, 16.889, 17.523], [8.61, 9.448, 17.494], [10.313, 6.274, 17.671], [7.137, 12.401, 17.436], [5.662, 15.156, 16.991], [4.219, 17.982, 17.518], [9.462, 7.786, 20.09], [4.227, 4.639, 20.158], [7.959, 10.698, 20.135], [6.483, 13.605, 20.17], [5.003, 16.46, 20.137], [6.655, 6.541, 20.155], [7.415, 18.387, 20.128], [5.194, 9.434, 20.19], [10.572, 12.276, 20.255], [8.949, 15.404, 20.049], [6.202, 7.489, 23.007], [7.724, 4.54, 23.007], [4.681, 10.437, 23.007], [9.995, 13.386, 23.007], [8.473, 16.334, 23.007], [8.479, 9.7, 23.007], [10.0, 6.752, 23.007], [6.957, 12.649, 23.007], [5.436, 15.597, 23.007], [3.914, 18.546, 23.007], [9.62, 7.489, 25.94], [4.306, 4.54, 25.94], [8.098, 10.437, 25.94], [6.577, 13.386, 25.94], [5.055, 16.334, 25.94], [6.583, 6.752, 25.94], [7.332, 18.546, 25.94], [5.061, 9.7, 25.94], [10.375, 12.649, 25.94], [8.854, 15.597, 25.94]]}, "structure_relaxed_by_DFT": {"cell_angstrom": [[6.835, 0.0, 0.0], [-0.772, 14.743, 0.0], [0.0, 0.0, 31.44]], "elements": ["O", "O", "O", "O", "O", "O", "O", "O", "Nb", "Nb", "Nb", "Nb", "O", "O", "O", "O", "Nb", "Nb", "Nb", "Nb", "O", "O", "O", "O", "O", "O", "O", "O", "O", "O", "O", "O", "O", "O", "O", "O", "Nb", "Nb", "Nb", "Nb", "O", "O", "O", "O", "Nb", "Nb", "Nb", "Nb", "O", "O", "O", "O", "O", "O", "O", "O", "O", "O", "O", "O", "O", "O", "O", "O", "Nb", "Nb", "Nb", "Nb", "O", "O", "O", "O", "Nb", "Nb", "Nb", "Nb", "O", "O", "O", "O", "O", "O", "O", "O", "Sn", "Sn", "Sn", "Sn", "Sn", "Sn", "Sn", "Sn", "Sn", "Sn", "Sn", "Sn", "Sn", "Sn", "Sn", "Sn", "Sn", "Sn", "Sn", "Sn", "Sn", "Sn", "Sn", "Sn", "Sn", "Sn", "Sn", "Sn", "Sn", "Sn", "Sn", "Sn", "Sn", "Sn", "Sn", "Sn", "Sn", "Sn", "Sn", "Sn"], "positions_angstrom": [[2.577, 1.034, 5.5], [2.191, 8.405, 5.5], [-0.389, 14.46, 5.932], [-0.003, 7.089, 5.932], [0.567, 2.934, 6.226], [0.181, 10.305, 6.226], [4.447, 2.813, 6.386], [4.061, 10.184, 6.386], [2.459, 2.632, 6.434], [2.073, 10.003, 6.434], [2.106, 6.618, 6.453], [1.72, 13.99, 6.453], [2.406, 4.895, 5.97], [2.02, 12.266, 5.97], [5.759, 5.018, 7.196], [5.373, 12.39, 7.196], [5.933, 3.211, 7.415], [5.547, 10.582, 7.415], [5.808, 6.946, 7.417], [5.422, 14.318, 7.417], [3.912, 7.046, 7.075], [3.526, 14.417, 7.075], [1.11, 6.429, 7.998], [0.724, 13.801, 7.998], [2.33, 2.026, 8.12], [1.944, 9.398, 8.12], [6.578, 1.318, 8.31], [6.192, 8.69, 8.31], [0.539, 3.811, 9.027], [0.153, 11.182, 9.027], [4.784, 3.158, 9.089], [4.398, 10.53, 9.089], [5.743, 6.174, 9.51], [5.357, 13.545, 9.51], [2.858, 5.498, 9.834], [2.472, 12.87, 9.834], [0.945, 5.501, 9.843], [0.559, 12.872, 9.843], [1.108, 1.869, 9.9], [0.722, 9.241, 9.9], [1.449, 0.139, 10.266], [1.063, 7.511, 10.266], [4.326, 0.739, 10.394], [3.94, 8.11, 10.394], [4.296, 6.379, 10.755], [3.91, 13.752, 10.756], [4.461, 2.757, 10.807], [4.075, 10.125, 10.805], [2.535, 2.73, 10.825], [2.15, 10.102, 10.823], [6.458, 2.128, 11.104], [6.074, 9.499, 11.103], [0.562, 5.072, 11.57], [0.172, 12.443, 11.571], [4.843, 4.433, 11.648], [4.46, 11.797, 11.652], [5.603, 6.94, 12.302], [5.209, 14.311, 12.312], [2.995, 6.262, 12.39], [2.606, 13.617, 12.382], [4.402, 1.876, 12.867], [4.02, 9.235, 12.878], [1.446, 1.3, 13.137], [1.081, 8.677, 13.124], [6.338, 1.274, 13.214], [5.969, 8.638, 13.208], [6.252, 5.024, 13.252], [5.865, 12.387, 13.252], [6.486, 3.253, 13.636], [6.098, 10.615, 13.642], [2.668, 3.742, 14.224], [2.295, 11.101, 14.232], [2.905, 1.895, 14.072], [2.53, 9.26, 14.079], [2.844, 5.766, 14.094], [2.463, 13.136, 14.09], [0.84, 5.748, 14.227], [0.455, 13.105, 14.231], [4.742, 5.391, 14.359], [4.36, 12.761, 14.366], [6.131, 0.79, 14.915], [5.793, 8.119, 14.898], [2.521, 14.881, 14.884], [2.91, 7.514, 14.92], [6.004, 7.969, 17.068], [7.586, 4.983, 17.271], [4.614, 10.733, 17.25], [10.015, 13.596, 17.506], [8.235, 16.936, 17.055], [8.588, 9.596, 17.073], [10.42, 6.19, 17.431], [7.207, 12.367, 17.223], [5.735, 15.12, 17.015], [4.269, 18.078, 17.248], [9.541, 7.805, 19.797], [4.292, 4.722, 19.969], [8.067, 10.665, 19.857], [6.58, 13.581, 19.965], [4.971, 16.596, 19.9], [6.85, 6.372, 19.96], [7.545, 18.248, 19.919], [5.29, 9.419, 19.959], [10.718, 12.188, 20.018], [8.992, 15.46, 19.659], [6.305, 7.416, 22.757], [7.826, 4.468, 22.757], [4.783, 10.365, 22.757], [10.097, 13.314, 22.757], [8.576, 16.262, 22.757], [8.581, 9.628, 22.757], [10.103, 6.679, 22.757], [7.06, 12.576, 22.757], [5.538, 15.525, 22.757], [4.017, 18.474, 22.757], [9.722, 7.416, 25.691], [4.408, 4.468, 25.691], [8.201, 10.365, 25.691], [6.68, 13.314, 25.691], [5.158, 16.262, 25.691], [6.685, 6.679, 25.691], [7.435, 18.474, 25.691], [5.164, 9.628, 25.691], [10.478, 12.576, 25.691], [8.956, 15.525, 25.691]]}, "run_times": ["search of a film's placings with PET-MAD (124 atoms): 157 s on 16 vCPUs (AMD EPYC).", "r²SCAN+rVV10 relaxation of a slab, 5 runs (40 to 124 atoms): 45 to 850 s each on 16 vCPUs (AMD EPYC).", "r²SCAN+rVV10 levels of a slab (124 atoms): 63 s on 16 vCPUs (AMD EPYC)."]}